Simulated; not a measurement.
{"formula": "Ca3PdGe3", "space_group": "Cmcm", "property": "optical response and colour of a metal", "method": {"name": "r²SCAN", "program": "dft", "known_error": "In our tests on 21 metals, its reflectance near 633 nm missed the measured one by 4 percentage points in the median, but by 19 to 28 in copper, TiN and AuAl₂, and in an earlier test by 38 in VN."}, "notes": ["The spectrum is that of independent particles, without local fields or spin–orbit coupling. The free electrons' damping isn't calculated, but taken as 0.1 eV. The transitions between bands are smeared by 0.1 eV, and their lifetimes, which would smooth peaks and dips, are left out.", "A reflectance is a flat surface's at normal incidence, and the colour is that of its mirror reflection in daylight. They and ε are means over polarisations. The film is free-standing and has that mean ε, and the sunlight is AM1.5G. The sphere is far smaller than the wavelength, and a value for a range is a mean over photon energy.", "The lowest plasmon is taken as the first energy at which ε₁ rises through zero with an ε₂ under 2, or under 5 if that zero is sharp. The strongest peak of energy loss can lie far higher. Over 8 eV ε₁ often grazes zero, so the plasmon can be many eV wide, and another zero could have counted. Its energy hasn't been tested against measurement."], "values": {"unscreened_plasma_energy_of_free_electrons_eV": 2.16, "least_unscreened_plasma_energy_over_polarisations_eV": 0.92, "polarisation_of_plasmon_and_onset": "along a", "lowest_plasmon_eV": 14.03, "interband_onset_eV": null, "reflectance_percent": {"450 nm": 46, "550 nm": 49, "633 nm": 49, "650 nm": 50}, "permittivity_at_633_nm": {"ε1": 2.4, "ε2": 15}, "interband_ε2": {"0.5 eV": 5.3, "0.75 eV": 15, "1 eV": 25, "1.25 eV": 28, "1.5 eV": 23, "2 eV": 15, "3 eV": 10, "5 eV": 6.5}, "colour_CIELAB": {"L*": 75, "a*": -1, "b*": 3, "C*": 3}, "sunlight_absorbed_by_an_opaque_piece_percent": 50, "daylight_through_a_10_nm_film_percent": 29, "width_of_hyperbolic_range_eV": 0.11, "absorption_of_a_small_sphere_in_water_um2_per_um3": {"400 to 700 nm": 18, "700 to 1350 nm": 4.4}, "mean_interband_ε2_from_800_to_2500_nm": 21}, "structure": {"cell": {"a": 4.264, "b": 10.749, "c": 13.718}, "sites": [["Ca", "4c", 0, 0.0004, 0.25], ["Ca", "8f", 0, 0.2847, 0.1019], ["Pd", "4a", 0, 0, 0], ["Ge", "4c", 0, 0.7104, 0.25], ["Ge", "8f", 0, 0.4295, 0.5943]], "relaxed_in": "r²SCAN", "starting_structure": "a calculated one from the Alexandria database"}, "ground_state": {"method": "r²SCAN", "program": "dft", "energy_above_hull_meV_per_atom": 40, "magnetic_order": "none"}, "notes_on_the_results": {"notes": ["The free electrons' plasma energy is 2.16 eV (2.9 along a, 0.9 along b and 2.2 along c). The plasmon is given for light polarised along a, where the crystal conducts best. That polarisation's ε₁ first rises through zero at 0.49 eV, but with an ε₂ of 13 that is too damped to count as a plasmon. The lowest zero that is sharp, or has little loss, is the plasmon at 14.03 eV.", "Up to 8 eV, the mean ε₂ of the transitions between bands has a local peak of 28 at 1.2 eV. For light polarised along a, the ε₂ of the transitions between bands is already over 1 at 0.3 eV, the lowest energy that is looked at, so no onset is given. A clear window, in which it stays under 1 just above the plasmon, is looked for only where the plasmon lies under 5 eV.", "At 633 nm, by axis, ε is 0.00 + 18i along a, 11 + 11i along b and −3.8 + 17i along c. Depending on the polarisation, it reflects 52% along a, 39% along b and 56% along c, a contrast of 17 points.", "The absorption of a small sphere of it in water has no strong, clear peak between 0.5 and 5 eV, but rises to 79 μm² per μm³ by 5 eV. The sphere's plasmon needs ε₁ near −3.5 and a small ε₂.", "From 0.3 eV, the lowest energy that is looked at, to 0.41 eV the crystal is hyperbolic: ε₁ is negative for one polarisation and positive for another, and in both larger in size than ε₂. The loss matters least at 0.30 eV, where ε is −57 + 32i along a, 12 + 5.0i along b and −22 + 23i along c. Its upper end is set by the negative ε₁, and just beyond it ε is −14 + 15i along a."]}, "run_times": {"this_property": ["r²SCAN single point with independent-particle optics (14 atoms, 192 k-points, 221 bands, k·p interpolation between the k-points): 4.8 min on 4 vCPUs (AMD EPYC)."]}}